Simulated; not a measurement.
{"formula": "Mg2PdSn", "space_group": "Pmmn", "property": "Mössbauer parameters", "of": {"nucleus": "119Sn"}, "method": {"name": "r²SCAN", "program": "dft", "known_error": "In our tests its isomer shifts missed 27 measured ones by 0.12 mm/s on average, and its splittings were typically a quarter off, and too large for tin(II)."}, "notes": ["The parameters are for atoms at rest. Velocities are for the γ ray of 23.87 keV. The splitting has the sign of eQVzz, for the excited level's tabulated quadrupole moment Q of −132 mb (Stone, IAEA, INDC(NDS)-0833, 2021).", "The isomer shift is against CaSnO₃ or SnO₂, from the density at the nucleus by a straight line that is fitted to the measured shifts of 27 sites. How well it ranks similar crystals hasn't been tested.", "Spin–orbit coupling is left out, which can move the gradients at and beside Sn. In our tests it moved some heavy elements' by next to nothing, and Bi's in Bi₂Se₃ by over half."], "structure": {"origin_choice": 2, "cell": {"a": 4.757, "b": 6.025, "c": 5.209}, "sites": [["Mg", "4e", 0.25, 0.5012, 0.1707], ["Pd", "2a", 0.25, 0.25, 0.6817], ["Sn", "2b", 0.25, 0.75, 0.6532]], "relaxed_in": "r²SCAN", "starting_structure": "a calculated one from the Alexandria database"}, "values": {"sites": {"Sn": {"isomer_shift_mm_per_s": 1.94, "quadrupole_splitting_mm_per_s": -0.45, "Vzz_1e21_V_per_m2": 5.29, "asymmetry": 0.32, "Vzz_axis": "along b (towards a neighbouring Pd)"}}}, "ground_state": {"method": "r²SCAN", "program": "dft", "energy_above_hull_meV_per_atom": 73, "magnetic_order": "none"}, "notes_on_the_results": {"notes": ["By Löwdin's projections, Sn's valence shell holds 1.68 s and 3.82 p electrons, of which the p orbital along the axis of Vzz holds 1.19 electrons, and the two across it 1.32 each on average. These counts move charge from anions to cations, so they compare only between sites with like neighbours, and to about 0.03 electron. In our tests an imbalance of under 0.2 electron followed the gradient poorly. In a few test crystals an s electron was worth about +3.6 mm/s of shift, and a p electron −0.4."]}, "run_times": {"this_property": ["r²SCAN single point with electric field gradients, 2 runs (8 atoms): 16 s (1,260 k-points) and 28 s (2,640 k-points) on 16 vCPUs (Intel Xeon).", "r²SCAN single point (8 atoms, 588 k-points): 53 s on 4 vCPUs (Intel Xeon).", "Together these used 15 vCPU-minutes."]}}